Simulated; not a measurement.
{"formula": "BaAu3Ge", "space_group": "P4/nmm", "property": "vacancy", "of": {"defect": "Ba vacancy", "charge": 0}, "method": {"name": "r²SCAN supercell, relaxed in a fixed cell", "program": "dft", "known_error": "In 25 pure metals the vacancy's energy was 0.3 eV from the measured one on average and up to 1.1 eV off; no alloy or metallic compound was checked, and of magnetic compounds only two oxides, whose O vacancies were 0.3 and 0.9 eV too high."}, "notes": ["It is in a supercell of 60 atoms that repeats every 10.8 Å.", "Its cell was run without spin, so no moment was looked for.", "In the compound the chemical potential of Ba is at most its element's, and wherever it is lower, the vacancy costs less by as much.", "The values leave out spin–orbit coupling."], "structure": {"origin_choice": 2, "cell": {"a": 6.538, "c": 5.498}, "sites": [["Ba", "2a", 0.75, 0.25, 0], ["Au", "2c", 0.25, 0.25, 0.1764], ["Au", "4e", 0, 0, 0.5], ["Ge", "2c", 0.25, 0.25, 0.7145]], "relaxed_in": "r²SCAN", "starting_structure": "a calculated one from the Materials Cloud three-dimensional crystals database, as copied in the data set Massive Atomic Diversity"}, "values": {"formation_energy_with_its_atom_put_in_its_element_eV": 3.42, "the_same_with_no_atom_moved_eV": 3.56, "element_as": "bcc Ba (space group Im-3m)", "change_of_net_moment_muB": null}, "ground_state": {"method": "r²SCAN", "program": "dft", "energy_above_hull_meV_per_atom": 0, "magnetic_order": "none"}, "notes_on_the_results": {"notes": ["Relaxing moves the nearest atoms: 12 Au by 0.01 to 0.17 Å inwards; 4 Ge by 0.02 Å outwards on average.", "A learned potential (PET-OMat) gave DFT its first guess, and found no other low minimum by pushing the atoms around this vacancy."]}, "run_times": {"this_property": ["The learned potential PET-OMat, relaxations of a supercell with a vacancy (59 atoms, 1 defect position): 39 s on 16 vCPUs (AMD EPYC).", "r²SCAN relaxation in a fixed cell, 2 runs (12 k-points, 4 steps): 28 s (60 atoms) and 45 s (59 atoms) on 16 vCPUs (AMD EPYC).", "r²SCAN single point, 4 runs: from 53 s (59 atoms, 12 k-points) to 6.7 min (60 atoms, 120 k-points) on 16 vCPUs, summing to 11 min.", "r²SCAN single point (10 atoms, 72 k-points): 17 s on 4 vCPUs (Intel Xeon).", "Together these used 3.4 vCPU-hours.", "Its runs, timed or not, include those on the perfect crystal, but not any shared ones behind its element's energy."]}}